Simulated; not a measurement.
{"material": "perovskite SrTiO₃, as a (111) film at −1% biaxial strain", "wanted": "its permittivity, soft modes and gap, as a capacitor's dielectric", "series": ["perovskite SrTiO₃, as a (hkl) film at −1% biaxial strain: the film's plane changes", "perovskite SrTiO₃, as a (111) film under biaxial strain: the strain changes"], "method": "Plane-wave PAW DFT in VASP 6.6.1 (a patched build, r10), at 0 K and without spin, in a neutral periodic cell, Sr₄Ti₄O₁₂. It has a cutoff of 600 eV, mostly the GW potentials, a correction for Pulay stress, and 16 k-points, moved a quarter of a step off Γ. The learned potential PET-MAD searched for distortions from 33 shaken starts, and PBEsol relaxed its lowest 2 minima and went on from the lowest. Each functional relaxed the atoms and the lattice itself, and went on downhill wherever a vibration at Γ was unstable, alone or with a strain, whose stiffness was taken from the learned potential. So only distortions with this cell's period were tried. The film is a bulk cell with no surfaces, which can stretch and shear out of its plane. Its strain is counted from the stress-free cell's lattice in the same functional, made cubic at its own volume, and is positive in tension. Force constants are by central differences: along all 57 directions in PBEsol, and along the soft and polar ones (12 in r²SCAN+rVV10 and 12 in the LDA) in the others, with PBEsol's between the rest. Optical permittivities and Born charges are by perturbation theory, which VASP doesn't have for meta-GGAs. So each permittivity that is labelled r²SCAN+rVV10 has that functional's structure and forces, but PBEsol's optical part and Born charges on that structure. For fields of 1 MV/cm, the atoms are relaxed at fixed strain under the field's forces on their zero-field Born charges, with the symmetry that the field leaves. Gaps are on a finer mesh through Γ. A hybrid's is for the r²SCAN+rVV10 structure, as PBEsol's gap there plus the hybrid's change from it on a coarse mesh. The dielectric-dependent hybrid is PBE0 with its share of exact exchange set to 1 over PBEsol's mean optical permittivity there.", "definitions": "Permittivities are relative and at fixed strain, for one domain with classical ions at 0 K, and have no part from moving walls, hopping defects or carriers. a, b and c are the conventional axes of the ideal perovskite structure, as this cell deforms them. Where it shears them, values along a, b and c are along the three perpendicular directions that lie nearest to them. A mean is a third of the trace. A numerical range is for every force constant being 0.1 eV/Å² stiffer or softer, and a permittivity is given as over a value where a direction that carries a dipole is too flat to resolve. The permittivity between two fields is the change in electric displacement over the change in field, each applied to the relaxed cell. An axis's soft mode is the lowest transverse vibration that gives at least a tenth of the ions' permittivity along it, or else the one that gives most. Where several give about a tenth, a slight change in the forces can change which that is. Even with no strain, a film's plane can split equal vibrations, and so their share. A negative frequency is an imaginary one. A polar distortion is one that allows a polarisation which the ions on their ideal sites wouldn't, and may be only a dopant's off-centring. Shifts are from the nearest ideal sites, less the anions' mean shift. Their polarisation has no part from the electrons, and includes that of the atoms that move around a dopant or vacancy, which isn't ferroelectricity. Space groups hold within 0.012 Å, and coordinations are Hoppe's effective ones. A cell's framework is the bonds of the cations on Ti's sites, up to 1.3 times each one's mean length. The cell counts as its phase while it keeps most of the ideal framework's bonds, gains few others, and keeps roughly its shape, so it may be tilted, distorted, or rebuilt around a dopant.", "known_errors": ["Against measurements, where the first method is judged by marks that were set beforehand. In these checks alone, a cell with any polar distortion counts as having a 1/ε of 0, since none of the measured crystals is ferroelectric.", "1/ε of titanates and KTaO₃ at room temperature, in r²SCAN+rVV10, PBEsol and the LDA: 5 values are off by a mean 46%, 61% and 32%, or with signs −43%, −61% and −12% (mark 20%). That misses. Scored again afterwards, with each polar cell's own permittivity: 5 values are off by a mean 36%, 42% and 32%, or with signs −33%, −41% and −12%.", "1/ε of rutile, titanates and BaZrO₃ under 50 K, in r²SCAN+rVV10, PBEsol and the LDA: 6 values are off by a mean 32%, 49% and 31%, or with signs −27%, −49% and −2.7% (mark 20%). That misses.", "1/ε between undoped oxides or their axes, in r²SCAN+rVV10, PBEsol and the LDA: 20 changes are off by 23%, 24% and 26% of their mean size (mark 50%); the sign is right in 20, 20 and 20 of 20 (mark 80%). That passes. Scored again afterwards, with each polar cell's own permittivity: 20 changes are off by 24%, 26% and 26% of their mean size; the sign is right in 20, 19 and 20 of 20.", "Whether a crystal, alloy or strained film is ferroelectric when cold, in r²SCAN+rVV10, PBEsol and the LDA: it's right in 17, 15 and 17 of 19 (mark 80%). That passes.", "Anatase's soft mode under strain, with no measurement on strained rutile, in r²SCAN+rVV10, PBEsol and the LDA: 3 changes are off by 113%, 121% and 62% of their mean size (mark 50%); the sign is right in 3, 3 and 3 of 3 (mark 100%). That misses.", "SrTiO₃'s permittivity between ±1 MV/cm at room temperature, from a fit that is probably extrapolated, and which of two directions in rutile a field lowers more, in r²SCAN+rVV10, PBEsol and the LDA: 1 value is off by 39%, 54% and 17%, or with signs 39%, 54% and 17% (mark 30%); the sign is right in 1, 1 and 1 of 1 (mark 100%). That misses.", "Undoped oxides' soft modes at room temperature, in r²SCAN+rVV10, PBEsol and the LDA: 11 values are off by a mean 17%, 27% and 15%, or with signs −14%, −27% and −9% (mark 15%). That misses.", "Lattice constants from rutile to RuO₂, IrO₂ and SnO₂, in r²SCAN+rVV10, PBEsol and the LDA: 6 changes are off by 10%, 17% and 16% of their mean size (mark 20%); the sign is right in 6, 6 and 6 of 6 (mark 100%). That passes.", "Undoped oxides' lattice constants at room temperature, in r²SCAN+rVV10, PBEsol and the LDA: 12 values are off by a mean 0.2%, 0.3% and 1.2%, or with signs −0.2%, −0.3% and −1.2% (mark 0.5%). That passes.", "Undoped oxides' optical permittivity, which for the first method is PBEsol's on its structure, in r²SCAN+rVV10, PBEsol and the LDA: 7 values are off by a mean 15%, 16% and 15%, or with signs 15%, 16% and 15% (mark 10%). That misses.", "Undoped oxides' gaps, mostly optical ones, in HSE06, the dielectric-dependent hybrid, r²SCAN+rVV10, PBEsol and the LDA: 18 values are off by a mean 8%, 6%, 29%, 42% and 40%, or with signs −2.6%, 3.0%, −29%, −42% and −40% (mark 10%); 11 changes are off by 38%, 20%, 38%, 48% and 43% of their mean size (mark 50%); the sign is right in 10, 11, 10, 9 and 10 of 11 (mark 80%). That passes.", "Undoped SrTiO₃ is slightly ferroelectric here in r²SCAN+rVV10 and PBEsol, but not in the LDA, so a change that undoes this can raise its permittivity. The real crystal isn't polar even when cold, because of its ions' quantum motion, which is left out here.", "A ferroelectric cell's permittivity is that of one frozen domain. So a dopant or strain that makes it more polar can lower it here, and yet raise it at room temperature, by bringing the Curie point nearer. No such permittivity has a check against measurements.", "A finer k-mesh moved a soft mode's force constant by up to 0.1 eV/Å² in rutile, anatase and SrTiO₃, which is about 3% of a permittivity of 100, and 30% of one of 1,000. Equivalent axes can differ by as much. Four cases were repeated whole on finer meshes, which moved their gaps by under 1%.", "In the first 63 repeats in Quantum ESPRESSO, with other potentials, PBEsol's 1/ε differed by a median 3%. Soft crystals differed more: KTaO₃'s permittivity was about 330 here and 2,500 there, and BaO's 109 and 75.", "The learned potential slightly favours polar forms. Of the first 135 cells that were searched again from another seed, two ended lower, by 1 and 4 meV per formula unit. "], "doubts": ["Some of these results are doubtful; see the notes after them."], "static_permittivity_normal_to_the_film": {"r²SCAN+rVV10": 1230, "PBEsol": 720, "LDA": 323}, "static_permittivity_along_a_b_c": {"r²SCAN+rVV10": [860, 860, 610], "PBEsol": [465, 510, 1010], "LDA": [323, 321, 263]}, "mean_static_permittivity": {"r²SCAN+rVV10": 780, "PBEsol": 660, "LDA": 302}, "principal_static_permittivities": {"r²SCAN+rVV10": [447, 560, 1330], "PBEsol": [438, 530, 1010], "LDA": [244, 255, 408]}, "optical_permittivity_along_a_b_c": {"PBEsol on the r²SCAN+rVV10 structure": [6.3, 6.3, 6.3], "PBEsol": [6.24, 6.24, 6.29], "LDA": [6.3, 6.3, 6.32]}, "normal to the film": {"static_permittivity's_numerical_range": {"r²SCAN+rVV10": [850, 2310], "PBEsol": [550, 1210], "LDA": [288, 369]}, "permittivity_between_fields_of_±1_MV_per_cm": {"r²SCAN+rVV10": 254, "PBEsol": 282, "LDA": 199}, "polarisation_gained_in_each_field_uC_per_cm2": {"r²SCAN+rVV10": [22.39, 22.39], "PBEsol": [32.28, 17.49], "LDA": [17.57, 17.57]}, "energy_stored_in_each_field_J_per_cm3": {"r²SCAN+rVV10": [6.98, 6.98], "PBEsol": [6.05, 6.13], "LDA": [7.1, 7.1]}}, "soft_mode_along_a_b_c_per_cm": {"r²SCAN+rVV10": [45, 45, 45], "PBEsol": [69, 69, 46], "LDA": [78, 78, 78]}, "its_share_of_the_ions'_permittivity": {"r²SCAN+rVV10": [0.73, 0.73, 0.12], "PBEsol": [0.45, 0.48, 0.66], "LDA": [0.59, 0.58, 0.1]}, "the_cell's_lowest_and_highest_optical_vibration_per_cm": {"PBEsol": [26, 832]}, "gap_eV": {"r²SCAN+rVV10": 2.35, "PBEsol": 2.01, "LDA": 2.01, "HSE06": 3.47, "dielectric-dependent hybrid": 3.38}, "dielectric-dependent_hybrid's_share_of_exact_exchange": 0.159, "space_group": {"r²SCAN+rVV10": "C2/c", "PBEsol": "P1, with a polar distortion", "LDA": "P-1"}, "a_b_c_A": {"r²SCAN+rVV10": [3.876, 3.876, 3.886], "PBEsol": [3.869, 3.871, 3.884], "LDA": [3.831, 3.832, 3.852]}, "angles_deg": {"r²SCAN+rVV10": [89.3, 89.3, 89.5], "PBEsol": [89.3, 89.3, 89.5], "LDA": [89.2, 89.2, 89.5]}, "volume_per_formula_unit_A3": {"r²SCAN+rVV10": 58.37, "PBEsol": 58.16, "LDA": 56.53}, "mean_polar_shift_of_Ti_along_a_b_c_A": {"r²SCAN+rVV10": [0.0, 0.0, 0.0], "PBEsol": [-0.029, -0.028, 0.006], "LDA": [0.0, 0.0, 0.0]}, "polarisation_of_the_ions'_shifts_by_formal_charges_uC_per_cm2": {"r²SCAN+rVV10": 0.0, "PBEsol": 6.3, "LDA": 0.0}, "mean_angle_at_the_anions_that_join_octahedra_deg": {"r²SCAN+rVV10": 172.7, "PBEsol": 170.6, "LDA": 169.8}, "as_a_film": {"normal_along_a_b_c": [0.58, 0.58, 0.58], "mean_stress_in_the_plane_GPa": {"r²SCAN+rVV10": -3.7, "PBEsol": -3.3, "LDA": -3.7}, "energy_over_the_stress-free_cell_meV_per_formula_unit": {"r²SCAN+rVV10": 12.6, "PBEsol": 10.9, "LDA": 12.9}}, "what_explains_them_in_r²SCAN+rVV10": {"by_element": {"Sr": {"mean_bond_A": 2.726, "shortest_bond_A": 2.623, "coordination": 11.6, "largest_shift_A": 0.0, "mean_PBEsol_born_charge_along_a_b_c_e": [2.53, 2.53, 2.56]}, "Ti": {"mean_bond_A": 1.944, "shortest_bond_A": 1.942, "coordination": 6.0, "largest_shift_A": 0.0, "mean_PBEsol_born_charge_along_a_b_c_e": [7.28, 7.28, 7.28]}, "O": {"largest_shift_A": 0.15, "mean_PBEsol_born_charge_along_a_b_c_e": [-3.27, -3.27, -3.28]}}, "framework's_bonds": {"ideal": 24, "lost": 0, "new": 0}, "valence_edge": {"over_the_mean_potential_at_the_oxygen_cores_eV": 122.18, "elements'_shares": {"O": 0.98}}, "conduction_edge": {"over_the_mean_potential_at_the_oxygen_cores_eV": 124.53, "elements'_shares": {"Ti": 0.93}}}, "changes": {"from": "perovskite SrTiO₃, as a (111) film at 0% biaxial strain", "1000 over the static permittivity normal to the film": {"r²SCAN+rVV10": -2.2, "PBEsol": -4.8, "LDA": 1.6, "methods_agree_on_the_sign": "no"}, "1000 over the mean static permittivity": {"r²SCAN+rVV10": -0.2, "PBEsol": -1.8, "LDA": 2.2, "methods_agree_on_the_sign": "no", "note": "In r²SCAN+rVV10 this change is only an estimate, since a direction in the cell that it's compared with is too flat to resolve. With a force constant of 0.02 eV/Å² there, 1000 over that cell's permittivity is 1.5, but it could be from 0 to 2.5."}, "the permittivity between fields of ±1 MV/cm normal to the film": {"r²SCAN+rVV10": -48.0, "PBEsol": -58.0, "LDA": -63.0, "methods_agree_on_the_sign": "yes"}, "the gap, in eV": {"r²SCAN+rVV10": -0.04, "PBEsol": -0.1, "LDA": 0.04, "HSE06": -0.04, "dielectric-dependent hybrid": -0.05, "methods_agree_on_the_sign": "no"}}, "second_code": {"method": "PBEsol in Quantum ESPRESSO 7.5, with PseudoDojo's norm-conserving potentials at 100 Ry, on VASP's PBEsol structure and k-points. It has its own optical permittivity, Born charges and forces, with the ions free only along VASP's responses to fields. A negative inverse means that this structure is unstable there.", "1000_over_each_principal_static_permittivity": {"VASP": [1.0, 1.9, 2.3], "Quantum ESPRESSO": [1.5, 2.3, 2.8]}, "mean_optical_permittivity": {"VASP": 6.26, "Quantum ESPRESSO": 6.18}, "its_pressure_less_VASP's_GPa": -0.5}, "r²SCAN+rVV10_structure": {"cell_A": [[3.893, 3.894, 0.055], [3.859, -3.858, 0.001], [-0.034, -0.035, -7.772]], "fractional_positions": {"Sr": "0.0000 0.9995 0.5000; 0.0000 0.0005 0.0000; 0.5000 0.5005 0.5000; 0.5000 0.4995 0.0000", "Ti": "0.0000 0.5000 0.7500; 0.0000 0.5000 0.2500; 0.5000 0.0000 0.7500; 0.5000 0.0000 0.2500", "O": "0.0000 0.4853 0.5000; 0.0000 0.5147 0.0000; 0.2328 0.2326 0.7574; 0.5000 0.0147 0.5000; 0.2672 0.2674 0.2426; 0.5000 0.9853 0.0000; 0.2672 0.7326 0.7426; 0.2328 0.7674 0.2574; 0.7328 0.2674 0.7574; 0.7672 0.7674 0.7426; 0.7672 0.2326 0.2426; 0.7328 0.7326 0.2574"}}, "notes_on_the_results": {"doubts": ["In r²SCAN+rVV10 and PBEsol a vibration that carries a dipole is so soft that the static permittivity normal to the film is uncertain by more than 20%.", "The functionals differ more than twofold on the static permittivity normal to the film.", "The cell has a polar distortion in PBEsol but not in r²SCAN+rVV10 and the LDA, so their static permittivities lie on opposite sides of a polar instability.", "In PBEsol a field of 1 MV/cm seems to switch the cell to another polarisation or form, which may even lie slightly lower, so the permittivity between the fields includes that jump, and may not be reversible.", "In PBEsol the cell is polar, so its permittivity may be a frozen ferroelectric's, and far from that at room temperature.", "In r²SCAN+rVV10 and PBEsol a vibration is so flat that the space group, and the directions of any tilts or polarisation, aren't settled."]}, "run_times": ["a search with the learned potential PET-MAD, 2 runs (20 atoms): 100 to 157 s each on 16 vCPUs (AMD EPYC).", "PBEsol permittivity and Born charges by perturbation theory in Quantum ESPRESSO (20 atoms): 1,672 s on 16 vCPUs (AMD EPYC).", "PBEsol forces on displaced atoms in Quantum ESPRESSO, 3 runs (20 atoms): 284 to 304 s each on 16 vCPUs (AMD EPYC, Intel Xeon)."]}